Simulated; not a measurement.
{"formula": "CsGdCl4", "space_group": "P-1", "property": "band gap", "method": {"name": "HSE06, without phonons or spin–orbit coupling", "program": "dft", "known_error": "In our tests on ten ionic halides to which it gave 4 to 6 eV, HSE06 was 1.1 to 2.6 eV narrower than the measured band gap."}, "notes": ["Whether the gap is direct is judged in the zone of the magnetic cell, which is twice as large as the crystal's primitive cell and folds its bands.", "HSE06 with spin–orbit coupling isn't set up here for magnets.", "The remaining notes are on the crystal's structure and ground state.", "r²SCAN+rVV10 can choose the wrong magnetic order, or give one to a crystal that really has none."], "caution": "The crystal's structure or ground state is in some doubt; see the notes after the results.", "structure": {"cell": {"a": 6.461, "b": 6.852, "c": 8.365, "alpha": 90.01, "beta": 96.25, "gamma": 100.91}, "sites": [["Cs", "2i", 0.2433, 0.2786, 0.047], ["Gd", "2i", 0.1903, 0.7977, 0.4464], ["Cl", "2i", 0.0967, -0.0035, 0.7044], ["Cl", "2i", 0.1206, 0.512, 0.6825], ["Cl", "2i", 0.3062, 0.7791, 0.1504], ["Cl", "2i", 0.4124, 0.2048, 0.4322]], "relaxed_in": "r²SCAN+rVV10", "starting_structure": "a guess, made by putting other elements into another crystal's structure, and relaxing or resizing it with learned potentials"}, "values": {"band_gap_eV": 5.88, "gap_type": "indirect, but nearly direct", "least_direct_gap_eV": 5.91, "band_gap_with_spin_orbit_eV": null}, "ground_state": {"method": "r²SCAN+rVV10", "program": "dft", "energy_above_hull_meV_per_atom": 13, "band_gap_eV": 3.95, "magnetic_order": "antiferromagnetic", "kind_of_order_is_decided_in_this_method": false}, "notes_on_the_results": {"notes": ["The remaining notes are on the crystal's structure and ground state.", "Learned potentials relaxed some other structures of this formula and put them higher, and DFT didn't calculate them, so one may still be lower.", "The magnetic order is undecided, since the lowest states are too close to rank with confidence."]}, "run_times": {"this_property": ["HSE06 single point with band energies (24 atoms, 8 k-points, bands at 4 k-points, spin-polarised): 76 s on 32 vCPUs (Intel Xeon)."]}}